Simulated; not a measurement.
{"formula": "Rb3AcSc2Te6", "space_group": "C2/m", "property": "orbital make-up of the electronic states", "method": {"name": "r²SCAN+rVV10, with Löwdin's projections of the states", "program": "our DFT code", "known_error": "In our tests on 61 crystals, our DFT code and VASP agreed within 0.05 eV on a centre and 1 point on a share nine times in ten, but another choice of orbitals often changes a share by 10 to 60% of itself, and typically moves a centre by 0.1 eV, or by 0.3 for an early metal's d and 0.7 for a metal's p."}, "notes": ["Our DFT code projects the states on free atoms' orbitals, made orthogonal by Löwdin's method, and our own script averages over energy, so counts and shares are approximate.", "A shell's centre is the mean energy of the middle 80% of its filled states, over all its element's atoms, and its marks are the means around their 10% and 90% points. Its count includes its share of the bonds, so a formally empty shell has one too.", "Energies are from the valence-band top, and states are counted down to −12 eV, or −17 for Rb 4p, Sc 3d, Ac 6d, Te 5s and Te 5p. A shell may have gaps between its marks, so its centre is a mean and needn't be a level. Weight in a distant band can pull a mark far out, and the centre too.", "The shares of the highest filled and the lowest empty state are means over any states that are degenerate with them. Those within 0.3 eV can differ, since a flatter band nearby can outweigh that state.", "The rest of the states lies in shells that aren't named, such as most elements' outer s, or in no orbital, as between the atoms. Most metals' empty p shells aren't projected on, so their neighbours' counts and shares take in part of that weight.", "The d shells of Sc and Ac are wide enough to take in part of the neighbours' states, so their weight in the filled states can be too high.", "The f shell of Ac is empty in the free atom, so its count is mixed in from other states, and its weight in the filled states depends much on the projection.", "These states are calculated without spin–orbit coupling, which would split Rb 4p and Te 5p.", "The remaining notes are on the crystal's structure and ground state.", "The gap in r²SCAN+rVV10 is typically 20 to 30% too narrow, by our tests.", "With spin–orbit coupling a gap in r²SCAN+rVV10 is usually too narrow, so it needn't be nearer the real one than the gap without."], "structure": {"cell": {"a": 7.779, "b": 13.474, "c": 8.826, "beta": 107.27}, "sites": [["Rb", "2a", 0, 0, 0], ["Rb", "4g", 0, 0.3426, 0], ["Sc", "4h", 0, 0.1678, 0.5], ["Ac", "2d", 0, 0.5, 0.5], ["Te", "4i", 0.2022, 0, 0.696], ["Te", "8j", 0.2488, 0.3183, 0.6997]], "relaxed_in": "r²SCAN+rVV10", "starting_structure": "a calculated one from the Alexandria database"}, "values": {"filled_shells": {"Rb 4p": {"electrons_per_atom": 6.0, "centre_eV": -11.25, "lower_mark_eV": -11.4, "upper_mark_eV": -10.8}, "Sc 3d": {"electrons_per_atom": 1.6, "centre_eV": -1.7, "lower_mark_eV": null, "upper_mark_eV": -0.9}, "Ac 6d": {"electrons_per_atom": 1.9, "centre_eV": null, "lower_mark_eV": null, "upper_mark_eV": -1.0}, "Ac 5f": {"electrons_per_atom": 0.5, "centre_eV": -2.55, "lower_mark_eV": -9.9, "upper_mark_eV": -0.5}, "Te 5s": {"electrons_per_atom": 1.8, "centre_eV": -9.99, "lower_mark_eV": -10.8, "upper_mark_eV": -9.5}, "Te 5p": {"electrons_per_atom": 4.8, "centre_eV": -1.63, "lower_mark_eV": -2.8, "upper_mark_eV": -0.6}}, "shares_within_0.3_eV_of_the_valence_band_top_percent": {"Te 5p": 90, "Ac 5f": 3, "Sc 3d": 3, "Ac 6d": 1, "the rest": 2}, "shares_within_0.3_eV_of_the_conduction_band_bottom_percent": {"Sc 3d": 65, "Ac 6d": 17, "Te 5p": 5, "Te 5s": 1, "the rest": 11}, "shares_of_the_highest_filled_state_percent": {"Te 5p": 93, "Ac 5f": 4, "Sc 3d": 1, "the rest": 2}, "shares_of_the_lowest_empty_state_percent": {"Sc 3d": 59, "Ac 6d": 21, "Te 5p": 4, "Te 5s": 1, "the rest": 15}}, "ground_state": {"method": "r²SCAN+rVV10", "program": "our DFT code", "energy_above_hull_meV_per_atom": 29, "magnetic_order": "none"}, "notes_on_the_results": {"notes": ["Part of Ac 6d lies far down, among the s bands, which pull its lower mark down to −10.1 eV, and can pull its centre too, which comes out at −2.97 eV, so neither is given as a value.", "Part of Sc 3d lies far down, among the s bands, which pull its lower mark down to −5.7 eV, so that isn't given as a value.", "The highest energy at which Rb 4p holds most of the states is −11.08 eV, and the next band begins 0.25 eV above that."]}, "run_times": {"this_property": ["Our DFT code, r²SCAN+rVV10 single point with density of states (12 atoms, 48 k-points, 567-point k-mesh for the density of states): 33 s on 16 vCPUs (AMD EPYC)."]}}